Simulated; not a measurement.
{"subject": "Diffusion of one Nb adatom at an A step (with a square microfacet) of Ni(111)", "series": ["Adatoms at an A step (with a square microfacet) of Ni(111), in which the adatom changes", "Nb adatoms at an A step (with a square microfacet) of metals' close-packed faces, in which the substrate's metal changes"], "substrate": "The cell has Ni₈₀ and one adatom, in 10.05 × 10.36 Å at 90°, and is 24.1 Å high. It was cut from the fcc crystal (a = 3.554 Å in RPBE), with close-packed rows along x, and its lowest 40 atoms are held. The slab is the vicinal (3 2 2) face, whose straight steps have no kinks and lie only four or five rows apart. In RPBE the slab's moments of over 0.3 μB are all parallel. The clean slab was relaxed in each semilocal method, also from one random shake, which found nothing lower by over 0.02 eV. No other reconstruction was tried, whatever the real face does.", "method": {"RPBE": "Plane-wave PAW in the DFT code, with a cutoff of 420 eV (the middle of a smooth one), 3 × 3 k-points centred on Γ, Gaussian smearing of 0.15 eV extrapolated to zero, and a dipole correction. Spin is collinear, with a free moment. Each site and saddle is converged to 0.03 eV/Å on DFT's own forces, and each saddle's DFT curvature along its path is negative or nearly zero, unless a doubt says otherwise. Forces had an SCF tolerance of 1e-6 eV an atom, which is looser than the default. Each energy had the default, and the program's search for lower electronic states. In a magnetic slab that search keeps the order of the slab's moments.", "r²SCAN+rVV10": "Converged in the same way at its own lattice constant (-2.5%), with a cutoff of 510 eV. Its points began at RPBE's, and it had no search of its own for other sites or paths.", "search": "The learned potential PET-OMat-S v1.0.0, corrected to this case's 33 RPBE points, proposed the structures. From 17 unlike places it found 4 sites and traced 3 paths between sites, and 2 exchanges with one surface atom, of which DFT followed the lowest if it came within about 0.6 eV of the hops. Every energy here is DFT's, but which sites a saddle joins, and the stability of each point in other directions, rest on that corrected potential.", "left_out": "The energies have no zero-point or thermal part, and no spin–orbit coupling. The cell is neutral, and the surface has no defects but those named."}, "known_errors": ["Against 5 measured barriers along steps, r²SCAN+rVV10's median error is 35% (0.27 eV), and against 10 measured Ehrlich–Schwoebel barriers it is 0.15 eV (120% of their mean size), with 0.68 eV the worst. PBEsol's are 39% and 136%, and RPBE's 30% and 98%. Always guessing the median measured value would err by 18% and 0.05 eV (44%), so both miss our marks. It was noticed afterwards that one measured descent probably counts from a trap at the step's brink. Counted so, r²SCAN+rVV10's median error falls to 0.10 eV (85%), which still misses. Real steps have kinks, at which descent can be easier. On flat faces, mostly of metals, r²SCAN+rVV10's barriers have a median error of 26% against 87 measurements, which misses our mark of 20%.", "Against 26 measured adsorption energies of metal atoms, nearly all on metals, r²SCAN+rVV10's median error is 26% (0.53 eV; always guessing the measured median gives 15%), and it binds too strongly in 21. That misses our mark of 10%.", "A harder search from other starts, begun on another potential, was made for 7 random cases of this sort (1 slower one had not ended, and may do worse). It changed none of 27 barriers by over 0.03 eV, and 1 more had a value in only one of the searches. Rearranged structures are only met by chance, and it met one over 0.1 eV below the usual search's lowest in none of those cases.", "In 4 random cases at steps, one more layer with a finer k-mesh and more vacuum changed barriers by a mean of 0.02 eV (4% of their mean size) and at most 0.05 eV, and adsorption energies by a mean of 0.01 eV (1% or less of their mean size) and at most 0.01 eV. It changed one case's Ehrlich–Schwoebel barriers by more, from +0.09 to -0.06 eV by a hop, and from -0.07 to -0.16 by exchange. Wider terraces weren't tried. "], "meanings": "An adsorption energy is from the clean slab and the free atom, and is negative where the atom binds. The terrace's hop runs along the step, between the first and second rows behind the edge's own. A barrier for descending counts from the lowest site at the brink, or from the terrace's if the brink has none. An Ehrlich–Schwoebel barrier is the descent's saddle less that of the terrace's hop. In an exchange the adatom takes the place of an atom of the edge, and pushes it out to the step's foot. Exchange on the terrace and along the foot isn't covered, though on some (100) faces it is the terrace's easier move.", "doubts": ["Some of these results are doubtful; see the notes after them."], "energies_eV": {"barrier for hopping on the terrace": {"RPBE": 0.091}, "barrier for hopping along the step's foot": {"RPBE": 0.384, "r²SCAN+rVV10": 0.322}, "barrier for descending by a hop": {"RPBE": 1.146, "r²SCAN+rVV10": 0.888}, "Ehrlich–Schwoebel barrier, by a hop": {"RPBE": 1.158}, "barrier for descending by exchange": {"RPBE": 0.006, "r²SCAN+rVV10": 0.025}, "Ehrlich–Schwoebel barrier, by exchange": {"RPBE": 0.017}, "energy at the step's foot, from the terrace": {"RPBE": -1.197}, "adsorption energy at the step's foot": {"RPBE": -6.211, "r²SCAN+rVV10": -6.405}, "adsorption energy in the rearranged structure": {"RPBE": -6.416}}, "rates_per_second": {"about": "At 25, 100, 250 and 400 °C, for crossing one copy of that saddle from the site that its barrier counts from, by transition-state theory with no tunnelling or recrossing. Every method takes RPBE's prefactors, which treat the adatom alone, on a held slab, as a quantum harmonic oscillator. The prefactors haven't been checked against measurements, and an error of 0.1 eV in a barrier changes a rate 49-fold at 25 °C and 5.6-fold at 400 °C.", "hopping on the terrace": {"prefactor": "3.0e12, 3.0e12, 3.0e12, 3.0e12 (from vibrations of 3.3, 3.5 and 6.7 THz at the site, and 3.9 and 6.7 THz across the saddle)", "RPBE": "8.8e10, 1.8e11, 4.0e11, 6.3e11", "r²SCAN+rVV10": "4.3e11, 6.4e11, 9.9e11, 1.3e12"}, "hopping along the step's foot": {"prefactor": "3.2e12, 3.2e12, 3.2e12, 3.2e12 (from vibrations of 3.2, 3.8 and 5.8 THz at the site, and 3.6 and 6.2 THz across the saddle)", "RPBE": "1.0e6, 2.1e7, 6.3e8, 4.2e9", "r²SCAN+rVV10": "1.2e7, 1.4e8, 2.5e9, 1.2e10"}, "descending by a hop": {"prefactor": "2.9e12, 2.9e12, 2.9e12, 2.9e12 (from vibrations of 2.4, 4.5 and 6.2 THz at the site, and 4.4 and 5.3 THz across the saddle)", "RPBE": "1.2e-7, 9.7e-4, 2.6e1, 7.6e3", "r²SCAN+rVV10": "2.9e-3, 2.9e0, 8.1e3, 6.5e5"}, "descending by exchange": {"prefactor": "3.0e12, 3.0e12, 3.0e12, 3.0e12 (assumed to be that for hopping on the terrace, so these rates may be tenfold off or more)", "RPBE": "2.4e12, 2.5e12, 2.6e12, 2.7e12", "r²SCAN+rVV10": "1.1e12, 1.4e12, 1.7e12, 2.0e12"}}, "sites_and_saddles_in_RPBE": {"terrace site": {"nearest_neighbours_A": "1 Ni at 2.24, 2 Ni at 2.26", "distance_beyond_the_edge's_row_A": -2.85, "height_over_the_edge's_row_A": 1.71, "most_displaced_atom_of_the_slab": "Ni, by 0.11 Å", "adatom's_Bader_charge_e": 0.83, "adatom's_Hirshfeld_moment_muB_along_the_top_layer's": -0.23, "change_in_the_work_function_eV": -0.85, "atoms_around_the_adatom_A": "Nb 0.00 0.00 0.00; Ni 0.00 1.16 -1.92; Ni 1.35 -1.11 -1.44; Ni -1.35 -1.11 -1.44; Ni 2.50 1.06 -1.84; Ni 0.00 -3.10 -1.08; Ni -2.51 1.06 -1.84; Ni 0.00 -0.78 -3.61; Ni 1.27 3.21 -2.31; Ni -1.28 3.21 -2.31; Ni 3.79 -1.07 -1.46"}, "saddle on the terrace": {"energy_over_the_terrace_site_eV": 0.091, "nearest_neighbours_A": "1 Ni at 2.22, 1 Ni at 2.23, 1 Ni at 2.34", "distance_beyond_the_edge's_row_A": -3.41, "height_over_the_edge's_row_A": 1.73, "most_displaced_atom_of_the_slab": "Ni, by 0.15 Å", "adatom's_Bader_charge_e": 0.83, "adatom's_Hirshfeld_moment_muB_along_the_top_layer's": -0.34, "change_in_the_work_function_eV": -0.82, "adatom's_rough_share_of_the_motion_along_the_path": 0.73, "atoms_around_the_adatom_A": "Nb 0.00 0.00 0.00; Ni -1.06 0.60 -1.86; Ni 0.35 -1.73 -1.37; Ni 1.53 0.52 -1.69; Ni -2.17 -1.55 -1.28; Ni 0.28 2.65 -2.20; Ni 2.82 -1.62 -1.35; Ni -0.97 -1.33 -3.52; Ni -0.97 -3.71 -1.02; Ni -3.51 0.53 -1.80; Ni 0.28 0.81 -3.94; Ni 1.54 -1.32 -3.53; Ni -2.27 2.67 -2.23"}, "site at the brink": {"energy_over_the_terrace_site_eV": 0.103, "nearest_neighbours_A": "1 Ni at 2.23, 1 Ni at 2.24, 1 Ni at 2.43, 1 Ni at 2.50", "distance_beyond_the_edge's_row_A": -0.89, "height_over_the_edge's_row_A": 1.56, "most_displaced_atom_of_the_slab": "Ni, by 0.49 Å", "adatom's_Bader_charge_e": 0.8, "adatom's_Hirshfeld_moment_muB_along_the_top_layer's": -0.32, "change_in_the_work_function_eV": -0.78, "atoms_around_the_adatom_A": "Nb 0.00 0.00 0.00; Ni 0.72 1.07 -1.82; Ni -0.84 -1.61 -1.31; Ni 1.77 -1.12 -1.24; Ni -1.76 0.82 -1.58; Ni 0.63 -0.98 -3.39; Ni -3.20 -1.19 -1.31; Ni 3.17 0.91 -1.70; Ni -0.60 3.04 -2.12; Ni -1.87 -0.99 -3.43; Ni -0.61 1.17 -3.86"}, "saddle of the descent by a hop": {"energy_over_the_terrace_site_eV": 1.249, "nearest_neighbours_A": "2 Ni at 2.19", "distance_beyond_the_edge's_row_A": 0.82, "height_over_the_edge's_row_A": 1.45, "most_displaced_atom_of_the_slab": "Ni, by 0.16 Å", "adatom's_Bader_charge_e": 0.71, "adatom's_Hirshfeld_moment_muB_along_the_top_layer's": -1.36, "change_in_the_work_function_eV": -0.86, "adatom's_rough_share_of_the_motion_along_the_path": 0.87, "atoms_around_the_adatom_A": "Nb 0.00 0.00 0.00; Ni 1.41 0.50 -1.59; Ni -1.41 0.50 -1.59; Ni 0.00 2.54 -1.86; Ni 1.26 -1.42 -3.12; Ni -1.26 -1.42 -3.12; Ni 0.00 0.70 -3.65; Ni 2.54 2.61 -1.94; Ni -2.54 2.61 -1.94; Ni 3.80 0.53 -1.58; Ni -3.80 0.53 -1.58"}, "saddle of the descent by exchange": {"energy_over_the_terrace_site_eV": 0.109, "nearest_neighbours_A": "1 Ni at 2.23, 1 Ni at 2.25, 1 Ni at 2.42, 1 Ni at 2.47", "distance_beyond_the_edge's_row_A": -0.82, "height_over_the_edge's_row_A": 1.45, "most_displaced_atom_of_the_slab": "Ni, by 0.73 Å", "adatom's_Bader_charge_e": 0.83, "adatom's_Hirshfeld_moment_muB_along_the_top_layer's": -0.31, "change_in_the_work_function_eV": -0.73, "adatom's_rough_share_of_the_motion_along_the_path": 0.32, "atoms_around_the_adatom_A": "Nb 0.00 0.00 0.00; Ni -0.71 -1.75 -1.19; Ni 0.90 1.15 -1.71; Ni -1.61 0.96 -1.53; Ni 1.92 -1.04 -1.15; Ni -2.99 -1.06 -1.19; Ni 0.81 -0.89 -3.28; Ni -0.41 3.14 -2.04; Ni -1.67 -0.89 -3.32; Ni 3.36 1.00 -1.61; Ni -0.42 1.26 -3.77"}, "site at the step's foot": {"energy_over_the_terrace_site_eV": -1.197, "nearest_neighbours_A": "2 Ni at 2.36, 1 Ni at 2.44, 2 Ni at 2.45", "distance_beyond_the_edge's_row_A": 2.17, "height_over_the_edge's_row_A": -0.05, "most_displaced_atom_of_the_slab": "Ni, by 0.08 Å", "adatom's_Bader_charge_e": 0.92, "adatom's_Hirshfeld_moment_muB_along_the_top_layer's": -0.33, "change_in_the_work_function_eV": -0.42, "atoms_around_the_adatom_A": "Nb 0.00 0.00 0.00; Ni 1.31 0.19 -1.95; Ni -1.31 0.19 -1.95; Ni 0.00 -1.92 -1.51; Ni 1.26 2.07 -0.33; Ni -1.26 2.07 -0.33; Ni 0.00 2.34 -2.44; Ni 2.52 -1.93 -1.55; Ni -2.52 -1.93 -1.55; Ni 0.00 0.52 -4.15"}, "saddle along the step's foot": {"energy_over_the_terrace_site_eV": -0.813, "nearest_neighbours_A": "1 Ni at 2.24, 2 Ni at 2.42, 1 Ni at 2.43", "distance_beyond_the_edge's_row_A": 2.58, "height_over_the_edge's_row_A": -0.19, "most_displaced_atom_of_the_slab": "Ni, by 0.26 Å", "adatom's_Bader_charge_e": 0.92, "adatom's_Hirshfeld_moment_muB_along_the_top_layer's": -0.31, "change_in_the_work_function_eV": -0.42, "adatom's_rough_share_of_the_motion_along_the_path": 0.82, "atoms_around_the_adatom_A": "Nb 0.00 0.00 0.00; Ni -0.01 0.70 -2.13; Ni 1.27 -1.48 -1.43; Ni -1.28 -1.48 -1.42; Ni -0.01 2.41 -0.31; Ni 2.48 0.63 -1.81; Ni -2.50 0.63 -1.81; Ni 2.48 2.53 -0.28; Ni -2.50 2.53 -0.28; Ni -0.01 -3.62 -1.08; Ni -0.01 -1.19 -3.69; Ni 1.27 2.80 -2.39; Ni -1.28 2.80 -2.39"}, "rearranged structure": {"energy_over_the_terrace_site_eV": -1.403, "nearest_neighbours_A": "1 Ni at 2.47, 1 Ni at 2.48, 2 Ni at 2.52, 1 Ni at 2.54, 1 Ni at 2.57, 1 Ni at 2.58, 1 Ni at 2.61", "distance_beyond_the_edge's_row_A": 0.17, "height_over_the_edge's_row_A": 0.08, "most_displaced_atom_of_the_slab": "Ni, by 2.61 Å, with its neighbours 1 Ni at 2.38, 1 Ni at 2.44, 1 Nb at 2.48, 1 Ni at 2.48, 1 Ni at 2.50 Å", "adatom's_Bader_charge_e": 1.03, "adatom's_Hirshfeld_moment_muB_along_the_top_layer's": -0.38, "change_in_the_work_function_eV": -0.18, "atoms_around_the_adatom_A": "Nb 0.00 0.00 0.00; Ni 0.00 -1.81 -1.69; Ni 1.35 -2.05 0.33; Ni -1.25 0.35 -2.16; Ni 1.26 0.35 -2.15; Ni -2.53 0.17 -0.09; Ni 2.56 0.10 -0.06; Ni 1.26 2.20 -0.46; Ni -1.25 2.24 -0.47; Ni -2.50 -1.77 -1.64; Ni 2.56 -1.78 -1.69; Ni 0.01 2.50 -2.59"}}, "clean_surface": {"work_function_eV": {"RPBE": 4.68, "r²SCAN+rVV10": 4.78}, "largest_Hirshfeld_moment_of_an_atom_muB": {"RPBE": 0.77, "r²SCAN+rVV10": 0.92}}, "free_atom": {"moment_muB": {"RPBE": 5.0, "r²SCAN+rVV10": 5.0}}, "notes_on_the_results": {"doubts": ["The search met a structure in which the atom has gone beneath the surface, or displaced or reacted with its atoms, and which is 0.21 eV lower in RPBE. So any barriers are those of a metastable adatom. In RPBE that structure is the exchange's end."]}, "run_times": ["r²SCAN+rVV10 relaxation of a bulk metal in the DFT code (1 atoms): 9 s on 8 vCPUs (AMD EPYC).", "r²SCAN+rVV10 relaxation of a clean slab (80 atoms): 1,512 s on 16 vCPUs (Intel Xeon 6975P-C).", "RPBE relaxation of a bulk metal in the DFT code (1 atoms): 8 s on 8 vCPUs (AMD EPYC).", "RPBE relaxation of a clean slab, 2 runs (80 atoms): 69 to 337 s each on 16 vCPUs (AMD EPYC).", "search for sites and paths on the learned potential PET-OMat-S v1.0.0 (81 atoms): 225 s on 8 vCPUs (Intel Xeon).", "RPBE single points that steer the search in the DFT code, 8 runs (81 atoms): 18 to 35 s each on one H100.", "search for sites and paths on the learned potential PET-OMat-S v1.0.0, corrected to the DFT points so far, 3 runs (81 atoms): 160 to 277 s each on 8 vCPUs (Intel Xeon).", "RPBE points that settle a minimum, and its search for lower states, in the DFT code, 4 runs (81 atoms): 37 to 44 s each on one H100.", "RPBE points that settle a saddle, and its search for lower states, in the DFT code, 4 runs (81 atoms): 41 to 55 s each on one H100.", "RPBE single point of a clean slab, with the search for lower states, in the DFT code (80 atoms): 314 s on 16 vCPUs (AMD EPYC).", "RPBE states of a free atom in the DFT code (1 atoms): 17 s on 8 vCPUs (AMD EPYC).", "RPBE single points for the adatom's vibrations in the DFT code, 6 runs (81 atoms): 32 to 42 s each on one H100.", "r²SCAN+rVV10 single point of a clean slab, with the search for lower states, in the DFT code (80 atoms): 855 s on 16 vCPUs (Intel Xeon).", "r²SCAN+rVV10 states of a free atom in the DFT code (1 atoms): 89 s on 8 vCPUs (AMD EPYC).", "r²SCAN+rVV10 points that settle a minimum, and its search for lower states, in the DFT code, 3 runs (81 atoms): 65 to 100 s each on one H100.", "r²SCAN+rVV10 points that settle a saddle, and its search for lower states, in the DFT code, 4 runs (81 atoms): 75 to 130 s each on one H100."]}